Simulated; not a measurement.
{"formula": "LiMo2O5(AsO4)", "space_group": "Pmmn", "property": "dielectric response", "method": {"name": "r²SCAN perturbation theory, at 0 K", "program": "dft", "known_error": "In our tests against measurements, in r²SCAN, electronic permittivities under 5, in transition metals' compounds, were typically 10% off (4 crystals), and static ones under 20 were 4% off (85, mostly measured at room temperature)."}, "notes": ["The indices and the reflectance, at normal incidence, hold well below the gap and above the vibrations, and the polarisability is by Clausius and Mossotti's relation. A single permittivity is a mean over directions, and the single index and the reflectance follow from the mean electronic permittivity. The principal indices are listed lowest first, and the birefringence is their spread.", "Tensors have x along a and y in the plane of a and b, and a Born tensor is that of the atom at its site's listed position, with a row for each direction of the field. An element's sites are numbered in the structure's order.", "The listed frequencies are harmonic, at Γ and transverse, with each degenerate set given once. Stability away from Γ wasn't calculated.", "The remaining notes are on the crystal's structure and ground state.", "In a wide-gap oxide of Ti, V, Nb, Ta, Mo or W, the gap in r²SCAN is typically 0 to 15% below the measured edge of absorption, by our tests."], "caution": "Some of these results are doubtful; see the notes after them.", "values": {"static_permittivity": 8.27, "electronic_permittivity": 3.33, "ionic_permittivity": 4.95, "refractive_index": 1.82, "principal_refractive_indices": [1.732, 1.812, 1.922], "birefringence": 0.19, "reflectance_below_the_gap": 0.085, "electronic_polarisability_Å3_per_formula_unit": 19.2, "static_permittivity_tensor": [[8.46, 0, 0], [0, 10.7, 0], [0, 0, 5.69]], "electronic_permittivity_tensor": [[3.28, 0, 0], [0, 3.69, 0], [0, 0, 3.0]], "born_charges_e": [{"site": "Li", "mean": 1.56, "tensor": [[1.67, 0, 0], [0, 1.47, 0], [0, 0, 1.52]]}, {"site": "Mo", "mean": 4.81, "tensor": [[4.66, 0, 0], [0, 5.76, 2.04], [0, -0.09, 4.0]]}, {"site": "As", "mean": 4.13, "tensor": [[4.41, 0, 0], [0, 4.4, 0], [0, 0, 3.58]]}, {"site": "O1", "mean": -2.26, "tensor": [[-0.68, 0, 0], [0, -4.36, 0], [0, 0, -1.74]]}, {"site": "O2", "mean": -1.91, "tensor": [[-0.9, 0, 0], [0, -2.42, 2.05], [0, 1.25, -2.42]]}, {"site": "O3", "mean": -1.91, "tensor": [[-2.7, 0, -1.16], [0, -1.61, 0], [-0.96, 0, -1.42]]}, {"site": "O4", "mean": -1.35, "tensor": [[-1.87, 0.7, 0.56], [0.84, -1.24, -0.19], [0.61, -0.32, -0.92]]}], "infrared_active_frequencies_cm-1": [56, 64, 129, 140, 192, 224, 238, 250, 270, 311, 333, 342, 342, 346, 357, 358, 361, 387, 410, 425, 467, 597, 619, 813, 840, 882, 917, 956, 1002, 1038], "permittivity_that_each_adds": [0.09, 0.54, 0.04, 0.0, 0.14, 0.02, 0.3, 0.01, 0.99, 0.34, 0.41, 0.0, 0.18, 0.34, 0.16, 0.03, 0.09, 0.0, 0.02, 0.01, 0.05, 0.12, 0.5, 0.22, 0.04, 0.09, 0.07, 0.09, 0.05, 0.0], "other_optical_frequencies_cm-1": [7, 8, 23, 63, 76, 83, 84, 129, 136, 138, 142, 168, 181, 197, 209, 238, 244, 255, 275, 278, 282, 326, 327, 335, 361, 369, 375, 378, 379, 388, 401, 409, 423, 520, 609, 644, 807, 813, 851, 919, 925, 929, 965, 1005, 1031], "highest_polar_longitudinal_frequency_cm-1": 1041}, "structure": {"origin_choice": 2, "cell": {"a": 5.462, "b": 7.585, "c": 8.892}, "sites": [["Li", "2a", 0.25, 0.25, 0.1082], ["Mo", "4e", 0.25, 0.0398, 0.7617], ["As", "2b", 0.25, 0.75, 0.4566], ["O", "2a", 0.25, 0.25, 0.883], ["O", "4e", 0.25, 0.562, 0.5592], ["O", "4f", 0.007, 0.25, 0.6459], ["O", "8g", 0.0055, 0.5683, 0.8348]], "relaxed_in": "r²SCAN", "starting_structure": "a measured one from the Crystallography Open Database"}, "ground_state": {"method": "r²SCAN", "program": "dft", "energy_above_hull_meV_per_atom": 19, "magnetic_order": "none"}, "notes_on_the_results": {"notes": ["Of the 4.95 that the ions add to the mean permittivity, 0.99 comes from the vibration at 270 cm⁻¹ (kinetic energy 54% O and 43% Mo), 0.54 from that at 64 cm⁻¹ (81% O and 13% As) and 0.50 from that at 619 cm⁻¹ (92% O). The polar vibrations' mean frequency, weighted by what each adds and taken over inverse squares, is 168 cm⁻¹. That leaves out those under 64 cm⁻¹, which together add only 0.09.", "The lowest optical vibration's kinetic energy is 89% O and 11% Mo, and the highest one's 90% O.", "The lowest frequency is too near zero to tell whether the crystal would distort, since for such a vibration a real one under 20 cm⁻¹ can't be told from an imaginary one.", "The structure's symmetry forbids piezoelectricity."]}, "run_times": {"this_property": ["r²SCAN DFPT Γ-point phonons, permittivity and Born charges with their ground state (26 atoms, 24 k-points, further k-points of its own for the field's response): 85 s on 16 vCPUs (Intel Xeon)."]}}